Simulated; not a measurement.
{"formula": "ScRu2SiC", "space_group": "Cmcm", "property": "electric field gradients and quadrupole couplings", "method": {"name": "r²SCAN", "program": "dft", "known_error": "In our tests on 74 crystals, 83 quadrupole couplings of various elements lay typically 10% from the measured ones, and within 25% four times in five, though small ones can be far off."}, "notes": ["The gradients are for atoms at rest. Vzz is the tensor's principal value of largest size. A coupling is the size of eQVzz/h, for the isotope's tabulated quadrupole moment Q (Stone, IAEA, INDC(NDS)-0833, 2021)."], "caution": "Some of these results are doubtful; see the notes after them.", "structure": {"cell": {"a": 3.616, "b": 11.155, "c": 6.994}, "sites": [["Sc", "4c", 0, 0.4579, 0.25], ["Ru", "8f", 0, 0.1615, 0.0532], ["Si", "4c", 0, 0.7344, 0.25], ["C", "4a", 0, 0, 0]], "relaxed_in": "r²SCAN", "starting_structure": "a calculated one from the Alexandria database"}, "values": {"sites": {"Sc": {"Vzz_1e21_V_per_m2": 0.7, "asymmetry": 0.09, "Vzz_axis": "along b", "isotope": "45Sc", "quadrupole_coupling_size_MHz": 3.71, "highest_NQR_line_MHz": 0.795}, "Ru": {"Vzz_1e21_V_per_m2": -8.94, "asymmetry": 0.42, "isotope": "101Ru", "quadrupole_coupling_size_MHz": 99.4, "highest_NQR_line_MHz": 28.9}, "Si": {"Vzz_1e21_V_per_m2": 2.42, "asymmetry": 0.76}, "C": {"Vzz_1e21_V_per_m2": -2.96, "asymmetry": 0.33}}}, "ground_state": {"method": "r²SCAN", "program": "dft", "energy_above_hull_meV_per_atom": 49, "magnetic_order": "none"}, "notes_on_the_results": {"notes": ["At Ru, Si and C, a coarser mesh of k-points may change the gradient by up to a quarter, or by 0.04 × 10²¹ V/m² where it is small.", "The remaining notes are on the crystal's structure and ground state.", "Started from a learned potential's guess instead, DFT relaxes the crystal into another form, with space group Cmcm and 13.52 Å³ per atom, which is 17 meV per atom lower, and which the energy above the hull doesn't count."]}, "run_times": {"this_property": ["r²SCAN single point with electric field gradients, 2 runs (10 atoms): 10 s (1,344 k-points) and 18 s (3,024 k-points) on 16 vCPUs (AMD EPYC)."]}}